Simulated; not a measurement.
{"formula": "YAg2InS4", "space_group": "Imma", "property": "band gap", "method": {"name": "HSE06, without phonons or spin–orbit coupling, but for the values that name the coupling", "program": "dft", "known_error": "In our tests on 80 compounds of Cu or Ag, HSE06 missed the measured gap by 0.35 eV on average, and was usually too narrow."}, "notes": ["Coordinates of k are in the reciprocal axes of the conventional cell."], "values": {"band_gap_eV": 1.05, "gap_type": "indirect", "valence_top_at": "zone-boundary point k = (0.5, 0, 0.5)", "conduction_bottom_at": "Γ", "least_direct_gap_eV": 1.13, "least_direct_gap_at": "Γ", "band_gap_with_spin_orbit_eV": 1.05}, "structure": {"cell": {"a": 7.635, "b": 8.016, "c": 10.884}, "sites": [["Ag", "4a", 0, 0, 0], ["Ag", "4c", 0.25, 0.25, 0.25], ["Y", "4b", 0, 0, 0.5], ["In", "4d", 0.25, 0.25, 0.75], ["S", "8h", 0, 0.0234, 0.7519], ["S", "8i", 0.2444, 0.25, 0.4969]], "relaxed_in": "r²SCAN", "starting_structure": "a calculated one from the Alexandria database"}, "ground_state": {"method": "r²SCAN", "program": "dft", "energy_above_hull_meV_per_atom": 61, "band_gap_eV": 0.51, "magnetic_order": "none"}, "notes_on_the_results": {"notes": ["Spin–orbit coupling doesn't change the gap in r²SCAN on this structure, and so is taken not to change HSE06's."]}, "run_times": {"this_property": ["HSE06 single point with band energies (16 atoms, 48 k-points, bands at 4 k-points): 41 s on 16 vCPUs (AMD EPYC).", "r²SCAN+SOC single point with band energies (16 atoms, 48 k-points, with a search for the band edges over many further k-points): 21 s on 16 vCPUs (AMD EPYC).", "Together these used 17 vCPU-minutes.", "Of these, the runs added for a study of the band edges with spin–orbit coupling (methods run: r²SCAN+SOC) used 5.6 vCPU-minutes.", "A calculation may also rest on runs that weren't added for it."]}}